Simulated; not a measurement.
{"formula": "PrPm2N3", "space_group": "P-3m1", "property": "refractive index and optical absorption", "method": {"name": "r²SCAN by independent particles, moved to HSE06's gap, without excitons, local fields, phonons or spin–orbit coupling", "program": "our DFT code", "known_error": "We have no test with 4f electrons held in the core, and in our tests on 54 other crystals with direct gaps over 1.2 eV, it missed the refractive index measured below the gap by 3% on average."}, "notes": ["The onsets share the error of HSE06's gap. In our tests on six semiconductors with 4f electrons in the core, HSE06's gap was narrower than the measured one, mostly an edge of absorption, by 0.35 eV on average and by up to 0.6.", "The remaining notes are on the crystal's structure and ground state.", "Pr and Pm are calculated as trivalent, with their 4f electrons held in the core, so those moments and levels are left out. Their PAW files are pslibrary's, regenerated with an added f projector that was set by agreement with VASP."], "caution": "Some of these results are doubtful; see the notes after them.", "structure": {"cell": {"a": 3.634, "c": 8.904}, "sites": [["Pr", "1a", 0, 0, 0], ["Pm", "2d", "1/3", "2/3", 0.3353], ["N", "1b", 0, 0, 0.5], ["N", "2d", "1/3", "2/3", 0.829]], "relaxed_in": "r²SCAN", "starting_structure": "a calculated one from the Open Quantum Materials Database"}, "values": {"refractive_index_at_long_wavelengths": 3.71, "electronic_permittivity": 13.8, "refractive_index_at_589_nm": 2.69, "birefringence_at_long_wavelengths": 0.01, "birefringence_at_589_nm": 0.003, "abbe_number": null, "onset_of_direct_absorption_at_1_per_μm_eV": 0.73, "onset_above_band_gap_eV": 0.15, "onset_of_direct_absorption_at_10_per_μm_eV": 0.8, "direct_absorption_at_589_nm_per_μm": 24, "efficiency_of_an_ideal_solar_cell_0.5_μm_thick_by_direct_absorption_percent": 17.0}, "ground_state": {"method": "r²SCAN", "program": "our DFT code", "energy_above_hull_meV_per_atom": 3, "magnetic_order_without_4f_moments": "none"}, "notes_on_the_results": {"notes": ["Every transition is moved up by 0.49 eV, which makes the least direct gap 0.73 eV, as in HSE06. The band gap in HSE06 is 0.58 eV, and without phonons nothing is absorbed between the two.", "The transition across r²SCAN's least direct gap, at M, is allowed: its Kane energy 2|p|²/m is 2.47 eV, as a mean over polarisations. That is summed over the 2 transitions within about 0.03 eV of the lowest.", "Up to 8 eV, the mean ε₂, smoothed by 0.1 eV, has a peak of 11 at 1.0 eV.", "Light of 589 nm lies above the direct gap, so the index there is the real part of a complex one, which we haven't tested and which can change fast with the wavelength. The mean index doesn't rise from 656 nm to 486, where it is 2.78 and 2.58, so it has no Abbe number.", "Sunlight (AM1.5G) offers 63.2 mA/cm² above the band gap of 0.58 eV, of which a film 500 nm thick on a mirror, with no reflection at its front, absorbs 59.0 by direct transitions. With only the radiative loss of a perfect absorber with that gap, a film's efficiency would be 17.0%. That is as uncertain as the absorption near the edge.", "The shift exceeds the gap that it corrects, so the strength of the absorption near the edge is uncertain. The 4f electrons of Pr and Pm are held in the core, so every transition from or to them is missing, and the real crystal can absorb light below these onsets.", "The remaining notes are on the crystal's structure and ground state.", "In r²SCAN, a gap as narrow as this crystal's is often half the real one, or less."]}, "run_times": {"this_property": ["Our DFT code, HSE06 single point with band energies, 2 runs (6 atoms, 144 k-points): 37 s (bands at 1 k-point) and 83 s (bands at 6 k-points) on 16 vCPUs (Intel Xeon).", "Our DFT code, r²SCAN single point with independent-particle optics, 2 runs (6 atoms, 400 k-points): 16 s (1 k-point for the optics, 23 empty bands) and 12 min (37 empty bands, k·p interpolation between the k-points) on 4 vCPUs (Intel Xeon).", "Together these used 82 vCPU-minutes."]}}